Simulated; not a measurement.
{"formula": "Fe14CoRu", "space_group": "Cmmm", "property": "relaxed structure and formation energy", "method": {"name": "r²SCAN", "program": "dft", "known_error": "On magnetic metals in our tests, it missed measured formation enthalpies by 0.08 eV per atom and volumes by 2% on average. Its competing phases and elements may have used any of our builds. Put on one zero, their energies agreed within 0.13 meV per atom in nine of ten, but about one magnetic run in fifty ended in another state."}, "notes": ["A learned potential took the relaxation's first steps, and DFT finished it. No distortion of lower symmetry was looked for, except any that an order of spins or orbitals brings, so the crystal may be unstable against one.", "The hull is built from a list of measured and predicted phases of these elements, in the same method. Most of those were relaxed by a learned potential and then loosely by DFT, which in a few left the potential's cell as it was.", "In our tests the cohesive energies of 22 transition metals missed by 0.4 eV per atom on average, and a compound carries its elements' errors in proportion.", "The states at the Fermi level are averaged over about 0.1 eV.", "A label such as Fe1 counts that element's sites, in the structure's order.", "Our list of phases has no other structure of this formula, so none was compared.", "r²SCAN puts the magnetic metals Cr, Fe and Co too low in energy beside many of their compounds, so one that has been made can seem unstable, most of all where that element is among its competing phases. In our tests, the formation energies of CoSb, Co₂P, Zr₂Co, HfCo₂, FeGe, FeSi and Cr₃Si lay about 0.1 to 0.2 eV per atom above measured ones, but those of Pt's alloys with Cr or Fe (CrPt₃, FePt, FePt₃ and Fe₃Pt) lay about as far below.", "The calculation leaves out spin–orbit coupling, which is strong on Ru, and can change or remove the moments, and with them the order and any gap.", "r²SCAN can give a metal moments that are too large, or that the real one lacks, and can choose the wrong order."], "values": {"formation_energy_eV_per_atom": -0.021, "energy_above_hull_meV_per_atom": 13, "cohesive_energy_eV_per_atom": 4.79, "band_gap_eV": 0.0, "states_at_fermi_level_per_eV_per_atom": 0.65, "unenhanced_sommerfeld_coefficient_mJ_per_K2_per_mol_of_atoms": 1.54, "density_g_per_cm3": 8.21, "volume_Å3_per_atom": 11.91, "magnetic_order": "ferromagnetic", "kind_of_order_is_decided_in_this_method": true, "net_moment_μB_per_formula_unit": 40.34, "dimensions_of_bonding": 3, "is_polar": false, "nearest_neighbours_Å": {"Fe–Fe": 2.47, "Fe–Co": 2.48, "Fe–Ru": 2.49}, "neighbours": {"Fe1, Fe2 and Fe3": "14 Fe (8 at 2.47 to 2.50 and 6 at 2.85 to 2.88 Å)", "Fe4": "2 Ru at 2.49 Å, 2 Co at 2.49 Å and 10 Fe (4 at 2.52 and 6 at 2.88 Å)", "Fe5": "12 Fe (8 at 2.47 to 2.52 and 4 at 2.85 to 2.88 Å), 1 Ru at 2.89 Å and 1 Co at 2.91 Å", "Fe6": "12 Fe (6 at 2.47 to 2.50 and 6 at 2.82 to 2.93 Å), 1 Co at 2.48 Å and 1 Ru at 2.51 Å", "Co": "12 Fe (4 at 2.48, 4 at 2.49 and 4 at 2.91 Å) and 2 Ru at 2.88 Å", "Ru": "12 Fe (4 at 2.49, 4 at 2.51 and 4 at 2.89 Å) and 2 Co at 2.88 Å"}, "lowest_mixture_of_other_formulas": [{"formula": "Fe", "share_of_atoms": 0.625}, {"formula": "Fe4Co", "space_group": "I4/mmm", "share_of_atoms": 0.312, "formation_energy_eV_per_atom": -0.109, "structure_is_from": "Alexandria"}, {"formula": "Ru", "share_of_atoms": 0.062}], "energy_above_that_mixture_meV_per_atom": 13}, "structure": {"cell": {"a": 5.754, "b": 8.145, "c": 8.134}, "sites": [["Fe", "2a", 0, 0, 0], ["Fe", "2b", 0.5, 0, 0], ["Fe", "4e", 0.25, 0.25, 0], ["Fe", "4f", 0.25, 0.25, 0.5], ["Fe", "8n", 0, 0.2489, 0.2464], ["Fe", "8o", 0.2546, 0, 0.2493], ["Co", "2c", 0.5, 0, 0.5], ["Ru", "2d", 0, 0, 0.5]], "relaxed_in": "r²SCAN", "before_relaxation": {"source": "a calculated one from the Alexandria database", "space_group": "Cmmm", "cell": {"a": 5.717, "b": 8.095, "c": 8.102}, "sites": [["Fe", "2a", 0, 0, 0], ["Fe", "2b", 0.5, 0, 0], ["Fe", "4e", 0.25, 0.25, 0], ["Fe", "4f", 0.25, 0.25, 0.5], ["Fe", "8n", 0, 0.2493, 0.2482], ["Fe", "8o", 0.2535, 0, 0.2471], ["Co", "2c", 0.5, 0, 0.5], ["Ru", "2d", 0, 0, 0.5]]}}, "notes_on_the_results": {"notes": ["The formation energy is relative to ferromagnetic bcc Fe, ferromagnetic fcc Co (lower in r²SCAN than its usual form) and hcp Ru."]}, "run_times": {"relaxation_and_ground_state": ["The learned potential PET-OMat, first guess at the structure, which DFT may not use (16 atoms): 7 s on 4 vCPUs (Intel Xeon).", "r²SCAN single point, 2 runs (16 atoms): 34 s (256 k-points, light settings) and 37 s (48 k-points, spin-polarised) on 4 vCPUs (Intel Xeon).", "r²SCAN single point, 50 runs (spin-polarised): from 13 s to 2.7 min (both of those: 16 atoms, 256 k-points, light settings) on 16 vCPUs, summing to 30 min.", "r²SCAN relaxation, 5 runs (16 atoms, spin-polarised): from 31 s (216 k-points, 2 steps) to 2.2 min (240 k-points, 14 steps) on 16 vCPUs (Intel Xeon), summing to 5.8 min.", "r²SCAN single point with band energies (16 atoms, 1,024 k-points, bands at 193 k-points, spin-polarised): 2.2 min on 16 vCPUs (Intel Xeon).", "Together these used 10 vCPU-hours."]}}